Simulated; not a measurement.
{"material": "amorphous As₁₉Sb₁₂Si₉Se₄₁.₄Te₁₈.₆", "family": "chalcogenide glasses", "design": {"Ge": 0, "As": 19, "Sb": 12, "Si": 9, "Ga": 0, "chalcogens": {"Se": 69, "Te": 31}}, "nominal_atomic_percent": {"As": 19, "Sb": 12, "Si": 9, "Se": 41.4, "Te": 18.6}, "method": "One small cell of this glass, which a learned potential quenched from the melt. r²SCAN-D3 in the DFT code relaxed the atoms without spin, in a cell whose volume the potential had set, and HSE06 was run on the result. A gap lies between a cell's highest filled and lowest empty levels at Γ. The gap without tail states leaves about four orbitals per hundred atoms out of each band. The formation energy is from the elements' crystals, with no correction. The quench is many orders of magnitude faster than any real melt's, and the glass has no hydrogen or pores, so a deposited film may be denser or lighter. This composition may crystallise or unmix when it is really melted. In tests r²SCAN-D3 lowered the potential's resting cells by 20 to 75 meV/atom, so the potential's structures are approximate. No glass with Sb and without Ge was compared with measurements. In such selenides this potential has given Sb four Se at 2.72 Å, where measured Ge–Ga–Sb–Se glasses have three at 2.58 Å, so this network may be its artefact.", "check_against_measurements": "None of these values has been checked against measurements.", "atoms_in_the_cell": {"As": 14, "Sb": 10, "Se": 32, "Si": 7, "Te": 15}, "shows_crystalline_order": false, "formation_energy_ev_per_atom": -0.11, "r2scan_gap_ev": 0.404, "r2scan_gap_without_tail_states_ev": 1.38, "hse06_gap_ev": 0.617, "hse06_gap_without_tail_states_ev": 1.766, "relaxation": {"converged": true, "steps": 13, "energy_change_ev": -1.539, "largest_force_left_ev_per_angstrom": 0.032}, "structure_from_the_learned_potential": {"cubic_cell_side_angstrom": 13.622, "positions_angstrom": {"As": [[11.766, 3.542, 10.629], [5.193, 5.032, 7.392], [2.48, 8.408, 0.277], [9.325, 12.866, 1.652], [9.755, 3.105, 5.938], [8.436, 13.362, 5.684], [6.04, 6.118, 5.27], [4.974, 1.553, 12.227], [4.723, 3.157, 4.351], [2.725, 12.492, 1.064], [5.104, 6.387, 1.775], [7.374, 5.219, 8.561], [7.36, 11.581, 7.118], [6.905, 12.155, 10.664]], "Sb": [[10.877, 10.416, 7.372], [2.826, 4.916, 2.133], [6.343, 10.787, 1.081], [12.842, 3.765, 3.841], [3.782, 11.205, 7.568], [6.608, 9.449, 10.92], [12.265, 0.464, 12.716], [8.653, 1.59, 11.987], [1.136, 5.202, 8.649], [10.764, 6.442, 7.985]], "Se": [[9.009, 8.024, 13.354], [12.903, 3.034, 12.662], [1.071, 2.651, 5.583], [0.604, 12.828, 11.367], [2.69, 13.53, 7.096], [5.503, 11.226, 5.633], [2.75, 2.396, 12.78], [7.488, 9.389, 3.026], [4.669, 2.133, 9.884], [0.381, 2.177, 2.067], [11.916, 9.778, 11.645], [5.476, 2.749, 6.617], [9.784, 1.482, 0.756], [1.911, 9.335, 11.711], [5.241, 8.51, 8.912], [6.2, 13.136, 8.573], [1.804, 10.147, 6.188], [10.922, 2.035, 4.142], [4.226, 7.7, 5.024], [8.749, 8.705, 9.591], [6.965, 13.127, 2.019], [11.698, 4.201, 6.965], [11.191, 9.617, 1.874], [9.192, 11.752, 13.049], [0.231, 12.899, 4.269], [12.197, 8.233, 6.718], [2.962, 5.478, 10.47], [1.0, 2.686, 9.307], [9.531, 1.107, 7.348], [4.593, 7.374, 13.256], [7.661, 7.82, 6.043], [10.712, 0.688, 10.629]], "Si": [[7.25, 7.588, 8.265], [0.971, 12.251, 6.33], [10.411, 9.856, 13.377], [1.408, 1.242, 3.883], [0.256, 10.802, 12.355], [2.79, 3.214, 10.62], [9.238, 8.394, 1.985]], "Te": [[3.856, 10.681, 2.471], [12.764, 12.417, 8.05], [10.279, 11.657, 4.901], [4.671, 12.533, 12.079], [9.597, 6.334, 3.413], [3.833, 0.804, 3.317], [9.401, 4.351, 11.752], [11.226, 5.146, 1.604], [6.73, 5.33, 11.095], [2.123, 6.353, 4.481], [6.54, 4.327, 0.934], [12.588, 6.129, 10.309], [1.024, 6.196, 0.364], [7.129, 3.075, 3.304], [0.336, 11.323, 1.205]]}}, "structure_relaxed_by_dft": {"cubic_cell_side_angstrom": 13.622, "positions_angstrom": {"As": [[11.524, 3.457, 10.582], [5.206, 5.131, 7.283], [2.445, 8.728, 0.342], [9.368, 12.953, 1.69], [9.7, 3.139, 6.123], [8.761, 13.314, 5.787], [6.189, 6.29, 5.24], [4.88, 1.294, 12.445], [4.376, 3.161, 4.348], [2.695, 12.506, 1.142], [4.966, 6.584, 1.832], [7.344, 5.179, 8.548], [7.543, 11.588, 7.143], [6.817, 12.082, 10.789]], "Sb": [[11.054, 10.271, 7.507], [2.66, 5.24, 2.417], [6.434, 10.676, 0.883], [12.667, 3.9, 3.585], [3.898, 11.296, 7.233], [6.483, 9.337, 10.951], [12.348, 0.536, 12.91], [8.634, 1.605, 12.153], [1.181, 5.03, 8.705], [10.812, 6.445, 8.019]], "Se": [[8.992, 8.204, 13.201], [12.986, 3.113, 12.435], [1.069, 2.996, 5.307], [0.508, 12.909, 11.394], [2.66, 13.6, 7.047], [5.819, 11.502, 5.455], [2.648, 2.159, 12.835], [7.448, 9.235, 2.905], [4.739, 1.93, 10.1], [0.113, 2.156, 1.973], [12.079, 9.6, 11.76], [5.391, 2.823, 6.54], [9.689, 1.655, 0.898], [1.994, 9.49, 11.649], [5.262, 8.509, 8.779], [6.185, 12.937, 8.629], [2.085, 10.379, 5.496], [10.659, 2.293, 4.089], [4.457, 7.999, 5.097], [8.701, 8.658, 9.711], [7.001, 13.03, 1.862], [11.717, 4.244, 6.977], [11.211, 9.417, 1.977], [9.688, 11.917, 13.127], [13.514, 13.19, 4.37], [12.25, 8.074, 6.641], [2.858, 5.245, 10.66], [1.171, 2.498, 9.14], [9.884, 1.089, 7.42], [4.429, 7.449, 13.285], [7.939, 7.726, 6.135], [10.723, 0.766, 10.818]], "Si": [[7.285, 7.537, 8.315], [1.043, 12.287, 6.122], [10.597, 9.823, 13.46], [1.246, 1.334, 3.806], [0.32, 10.871, 12.407], [2.797, 2.955, 10.696], [9.193, 8.26, 1.877]], "Te": [[4.062, 10.686, 2.411], [13.203, 11.893, 8.147], [10.325, 11.361, 5.009], [4.482, 12.271, 12.159], [9.422, 5.973, 2.855], [3.643, 0.834, 3.236], [9.261, 4.461, 12.064], [11.199, 4.962, 1.03], [6.601, 5.252, 11.035], [2.459, 6.456, 4.986], [5.986, 4.29, 0.851], [12.584, 6.043, 10.308], [0.829, 6.645, 0.848], [6.761, 3.174, 3.238], [0.376, 11.26, 1.272]]}}, "run_times": ["a learned potential's quench at 0.5 K/ps in LAMMPS, 4 melts to a run, 4 runs (399 to 401 atoms): 4,004 to 7,895 s each on 4 vCPUs (AMD EPYC, Intel Xeon).", "a learned potential's quench of 6 small cells in LAMMPS (79 atoms): 246 s on 4 vCPUs (AMD EPYC).", "r²SCAN-D3 relaxation, 6 runs (78 to 82 atoms): 124 to 296 s each on 16 vCPUs (AMD EPYC).", "r²SCAN-D3 single point, 6 runs (78 to 82 atoms): 8 to 16 s each on 16 vCPUs (AMD EPYC).", "HSE06 single point, 6 runs (78 to 82 atoms): 30 to 124 s each on 16 vCPUs (AMD EPYC, Intel Xeon)."]}